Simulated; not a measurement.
{"formula": "WO3", "space_group": "Pbcn", "property": "relaxed structure and ground state", "method": {"name": "AM05", "program": "VASP 6.6.1", "in_general": "The crystal is relaxed with density functional theory in VASP, a plane-wave PAW code, using AM05, a GGA functional, with spin. DFT starts from a learned potential's guess (PET-MAD or PET-OMat) where that lies near the starting structure, and from the starting structure too where the guess goes far. A few collinear magnetic orders are tried wherever a moment survives, and the relaxation keeps the starting symmetry unless such an order lowers it. All this is at 0 K, for perfectly ordered crystals, without zero-point energy, spin–orbit coupling, a Hubbard U or long-range dispersion forces. VASP gives the energies, forces and stresses, and our own optimiser moves the atoms and the cell, with the stress corrected for the finite cutoff."}, "structure": {"cell": {"a": 7.479, "b": 7.791, "c": 7.663}, "sites": [["W", "8d", 0.2479, 0.2218, 0.027], ["O", "8d", 0.0002, 0.2502, 0.5042], ["O", "8d", 0.2455, 0.2469, 0.259], ["O", "8d", 0.2494, 0.0047, 0.5116]], "relaxed_in": "AM05", "starting_structure": "a measured one from the Crystallography Open Database", "before_relaxation": {"space_group": "P2_1/c", "cell": {"a": 7.306, "b": 7.54, "c": 10.527, "beta": 133.06}, "sites": [["W", "4e", 0.0269, 0.0353, 0.2807], ["W", "4e", 0.4606, 0.5269, 0.7141], ["O", "4e", 0.0219, 0.2432, 0.7318], ["O", "4e", 0.2088, 0.016, 0.9944], ["O", "4e", 0.2219, 0.0383, 0.5046], ["O", "4e", 0.2813, 0.5364, 0.2839], ["O", "4e", 0.2919, 0.535, 0.7894], ["O", "4e", 0.4992, 0.7395, 0.2152]]}}, "values": {"volume_Å3_per_atom": 13.95, "density_g_per_cm3": 6.9, "band_gap_eV": 1.21, "magnetic_order": "none"}, "measured": ["The calculation began from the structure of COD 2106382 (Loopstra and Rietveld, Acta Crystallographica B 25, 1420, 1969)."], "notes_on_the_results": {"notes": ["Relaxed WO₃: space group Pbcn, which is within 0.1 Å of space group Pbcm, 32 atoms in the primitive cell, 13.95 Å³ per atom, 6.90 g/cm³", "The crystal began in space group P2_1/c with 32 atoms in the primitive cell, and ended within 0.03 Å of this higher symmetry.", "Neighbours: W has 6 O at 1.77 to 2.13 Å [WO₆ octahedron, uneven bonds, angles 80 to 100°]. O1 has 2 W at 1.88 and 1.90 Å (178° apart). O2 has 2 W at 1.79 and 2.07 Å (178° apart). O3 has 2 W at 1.77 and 2.13 Å (173° apart). The shortest W–W distance is 3.79 Å.", "DFT ends in this structure both from the starting structure and from a learned potential's guess.", "Elemental O couldn't be calculated in AM05, so there is no formation energy.", "Magnetism: no moments survive from a start with parallel spins.", "Band gap (AM05): 1.21 eV. Whether it is direct is left open, since the calculated cell is nearly 2 copies of a smaller one, whose bands it folds together."]}, "run_times": {"this_calculation": ["The learned potential PET-MAD, first guess at the structure, which DFT may not use (32 atoms): 19 s on 4 vCPUs (Intel Xeon).", "VASP, AM05 single point, 2 runs (32 atoms, 16 k-points, spin-polarised, light settings): 20 to 27 min each on 32 vCPUs.", "The learned potential PET-OMat, finite-difference Hessian to precondition DFT's relaxation, 3 runs (32 atoms): 12 to 13 s each on 4 vCPUs (Intel Xeon), summing to 38 s.", "VASP, AM05 relaxation, 3 runs (32 atoms): from 12 min (8 k-points, 10 steps) to 22 min (48 k-points, 3 steps) on 32 vCPUs, summing to 52 min.", "VASP, AM05 single point with band energies (32 atoms, 3×3×3 k-mesh, bands at 51 k-points): 14 min on 32 vCPUs (Intel Xeon).", "Together these used 60 vCPU-hours."]}}